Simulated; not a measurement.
{"formula": "MnTaS4", "space_group": "P2/m", "property": "magnetic moments under pressure", "method": {"name": "r²SCAN+rVV10, from cells of slightly less and more volume with the shape and atoms relaxed, at 0 K", "program": "dft", "known_error": "In our tests of r²SCAN on three strongly magnetic metals, the net moment's fall with pressure was within 12% of the measured one in two of them, but three times too small in YFe₂, and in 29 crystals whose d ln m/d ln V was 1 or more, another meta-GGA found no magnetic order in half, and typically differed by a factor of two in the rest."}, "notes": ["Its molecules, chains or layers are only weakly bound to one another, so the modulus, and any slope per GPa, is rough.", "The values leave out spin–orbit coupling.", "The remaining notes are on the crystal's structure and ground state.", "Without a U, r²SCAN+rVV10 can turn an insulating sulfide or selenide with moments into a metal, as r²SCAN did GaV₄S₈ in our tests, though most such metals had no gap in HSE06 either.", "r²SCAN+rVV10 can give a metal moments that are too large, or that the real one lacks, and can choose the wrong order."], "structure": {"cell": {"a": 5.931, "b": 3.449, "c": 6.177, "beta": 108.23}, "sites": [["Mn", "1a", 0, 0, 0], ["Ta", "1e", 0.5, 0.5, 0], ["S", "2m", 0.2462, 0, 0.7577], ["S", "2n", 0.2453, 0.5, 0.237]], "relaxed_in": "r²SCAN+rVV10", "starting_structure": "a calculated one from the Alexandria database"}, "values": {"log_moment_slope_with_log_volume": 0.44, "hydrostatic_bulk_modulus_GPa": 30.2}, "ground_state": {"method": "r²SCAN+rVV10", "program": "dft", "energy_above_hull_meV_per_atom": 31, "magnetic_order": "ferromagnetic"}, "notes_on_the_results": {"notes": ["With 2% less and more volume (steps of 0.02 in ln V), and the shape and atoms relaxed, in the same magnetic order, the pressure changes by +0.66 and −0.55 GPa, which is a bulk modulus of 30.2 GPa. Each 1% of volume changes a by 0.16%, b by 0.18% and c by 0.62%, and the angles too.", "The integral of the spin density's size, which is 0.74 μB per atom, changes by −1.05% when squeezed and by +0.70% when stretched, so d ln m/d ln V is 0.44. The net moment changes by −0.041 and +0.023 μB per formula unit."]}, "run_times": {"this_property": ["r²SCAN+rVV10 relaxation in a fixed cell, 9 runs (6 atoms, 686 k-points, spin-polarised): from 9 s (2 steps) to 79 s (3 steps) on 16 vCPUs, summing to 4.2 min."]}}